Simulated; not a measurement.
{"formula": "CaZnOS", "space_group": "P6_3mc", "property": "point defect", "of": {"defect": "Al on Zn's site"}, "method": {"name": "r²SCAN supercell at one k-point, searched from several starting structures in PBEsol, corrected for its size, and set against HSE06's band edges", "program": "VASP 6.6.1, with our DFT code for the band edges and the permittivity, and pydefect 0.10.1 for the correction"}, "notes": ["Charges from +1 to −1 were calculated, in a supercell of 56 atoms whose images lie 9.9 Å apart. There, at one mean-value k-point, away from Γ, VASP relaxed eleven defect structures with PBEsol, and then, with r²SCAN, the best at each charge that the defect held. A relaxation stops, often at its first step in the second functional, once it is predicted to gain under 4 meV more in the first or 8 meV in the second, and that gain is counted. One that runs out of steps may have up to 50 meV left. The size correction (after Kumagai and Oba) uses a static permittivity of 10.3.", "The remaining notes are on the crystal's structure and ground state.", "The gap in r²SCAN is typically 20 to 30% too narrow, by our tests."], "caution": "Some of these results are doubtful; see the notes after them.", "structure": {"cell": {"a": 3.75, "c": 11.333}, "sites": [["Ca", "2b", "1/3", "2/3", 0], ["Zn", "2a", 0, 0, 0.229], ["O", "2a", 0, 0, 0.0616], ["S", "2b", "1/3", "2/3", 0.3107]], "relaxed_in": "r²SCAN", "starting_structure": "a calculated one from the Materials Project"}, "values": {"host_band_gap_eV": 4.04, "stable_charges": [1, -1], "further_charges_may_be_stable": true, "transition_levels": [{"charges": "+1/-1", "above_valence_band_eV": 3.89, "below_conduction_band_eV": 0.15}], "formation_energy_with_fermi_level_at_valence_band_top_eV": {"+1": -0.34, "-1": 7.45}, "formation_energy_with_fermi_level_in_mid_gap_eV": 1.68, "growth_for_these_energies": {"favours_the_defect": "most", "chemical_potentials_from_elements_at_0_K_eV": {"Al": -3.23, "Zn": 0.0}, "in_equilibrium_with": ["the phases into which the crystal would decompose, in its place", "elemental Zn", "solid CaO from the Materials Project", "solid ZnS from the Materials Project", "solid CaS from the Materials Project", "solid Ca₂Al₂O₅ from the Materials Project"]}}, "ground_state": {"method": "r²SCAN", "program": "our DFT code", "energy_above_hull_meV_per_atom": 5, "magnetic_order": "none"}, "notes_on_the_results": {"notes": ["Aligned by the mean electrostatic potential, HSE06's valence-band top lies 0.49 eV below r²SCAN's, and its conduction-band bottom 0.15 eV above r²SCAN's, whose gap is 3.40 eV with the supercell's settings. Unless it is said below, a deep level stays put while those edges move, so its depth changes by that edge's shift.", "The level (+1/−1) takes more than one electron at once, but there the charge 0 lies 0.01 eV higher with its electron self-trapped (and its self-interaction taken out), so near that a negative U isn't shown.", "At a charge of +1, it has 1 O at 1.72 Å and 3 S at 2.26 Å, where Zn had 1 O at 1.90 Å and 3 S at 2.35 Å. At a charge of −1, it has 1 O at 1.76 Å and 2 S at 2.34 to 2.36 Å, where Zn had 1 O at 1.90 Å and 3 S at 2.35 Å (of which 1 S is now 2.57 Å away), and lies 0.4 Å off the site, and one Zn atom has moved 1.2 Å towards the defect's site.", "These energies put the crystal 5 meV per atom above its competing phases of other formulas, which is within the functional's error, so it is taken as level with them, which narrows the chemical potentials' range or fixes them.", "These further numbers aren't settled. The distortion that traps the electron costs 1.90 eV, so that its light would peak at 2.00 eV.", "With the Fermi level at the valence-band top, the formation energy is 3.57 eV at a charge of 0. By these runs that charge is never stable.", "O₂ is taken as no richer than at 1000 K and 1 bar, and all else is at 0 K. With the Fermi level less than 0.34 eV above the valence-band top its energy is below zero, so it would form until it had pushed the Fermi level back.", "Only the nearest neighbours are listed, so longer bonds may be left out. HSE06 often makes so wide a gap too narrow, by a few tenths of an eV or, in the widest, by over 2 eV, so levels may lie further from one edge or both than is given, and one just inside the true gap may be missed. The edges' error also passes into the formation energies of charged states, and of those with a shallow or localised carrier."], "on_the_method": {"known_error": "Twenty donors' levels were 0.15 eV from measured ones on average, but the seven deeper than 0.1 eV were 0.4 off and the worst 1.4; formation energies were 0.5 eV off for Schottky and Frenkel pairs, nearly all in halides, and a like calculation of neutral oxygen vacancies was 0.8 eV off."}}, "run_times": {"this_property": ["Our DFT code, r²SCAN single point (8 atoms, 72 k-points): 8 s on 4 vCPUs (Intel Xeon Platinum 8223CL).", "Our DFT code, HSE06 single point (8 atoms, 50 k-points): 16 s on 16 vCPUs (Intel Xeon).", "Our DFT code, r²SCAN single point with band energies (8 atoms, 192 k-points, bands at 4 k-points): 11 s on 4 vCPUs (Intel Xeon).", "Our DFT code, r²SCAN DFPT Γ-point phonons, permittivity and Born charges with their ground state (8 atoms, 72 k-points, further k-points of its own for the field's response): 42 s on 4 vCPUs (AMD EPYC).", "pydefect, finite-size charge corrections, 16 runs: 2 to 4 s each on 4 vCPUs, summing to 43 s.", "Its runs, timed or not, include those on the perfect crystal, and any on an element, but not those behind its hull of competing phases."]}}